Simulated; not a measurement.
{"formula": "Dy2ZnS4", "space_group": "Pnma", "property": "point defect", "of": {"defect": "Ni on Zn's site"}, "method": {"name": "r²SCAN supercell at one k-point, searched from several starting structures in PBEsol, corrected for its size, and set against HSE06's band edges", "program": "VASP 6.6.1, with our DFT code for the band edges and the permittivity, and pydefect 0.10.1 for the correction", "known_error": "Twenty-nine levels of Ti to Cu, nearly all in tetrahedral semiconductors, were 0.2 eV from measured ones on average, but both in gaps of over 3.5 eV were 0.8 too high; formation energies were 0.5 eV off for Schottky and Frenkel pairs, nearly all in halides, and a like calculation of neutral oxygen vacancies was 0.8 eV off."}, "notes": ["Charges from +4 to −2 were calculated, in a supercell of 56 atoms whose images lie 10.1 Å apart. There, at one mean-value k-point, away from Γ, VASP relaxed 35 defect structures with PBEsol, and then, with r²SCAN, the best at each charge that the defect held. A relaxation stops, often at its first step in the second functional, once it is predicted to gain under 4 meV more in the first or 8 meV in the second, and that gain is counted. One that runs out of steps may have up to 50 meV left. The size correction (after Kumagai and Oba) uses a static permittivity of 12.2 to 14.8 by axis.", "Aligned by the mean electrostatic potential, HSE06's valence-band top lies 0.38 eV below r²SCAN's, and its conduction-band bottom 0.19 eV above r²SCAN's, whose gap is 2.75 eV with the supercell's settings. The 4f electrons of Dy are held in the core, so any band edge, level or trapping that they would bring is left out. Unless it is said below, a deep level stays put while those edges move, so its depth changes by that edge's shift.", "Where Ni has a partly filled d or f shell, its levels are less sure, since r²SCAN misplaces such a shell.", "The remaining notes are on the crystal's structure and ground state.", "Dy is calculated as trivalent, with its 4f electrons held in the core, so their moment and levels are left out. Its PAW file is pslibrary's, regenerated with an added f projector that was set by agreement with VASP.", "The gap in r²SCAN is usually too narrow, but the 4f levels that are left out, above all Pr's and Tb's, can really lie inside a wide gap, and make the real one narrower still."], "caution": "The crystal's structure or ground state is in some doubt; see the notes after the results.", "values": {"host_band_gap_eV": 3.32, "stable_charges": [1, 0, -1, -2], "transition_levels": [{"charges": "+1/0", "above_valence_band_eV": 0.58, "below_conduction_band_eV": 2.74}, {"charges": "0/-1", "above_valence_band_eV": 2.06, "below_conduction_band_eV": 1.27}, {"charges": "-1/-2", "above_valence_band_eV": 2.86, "below_conduction_band_eV": 0.47}], "formation_energy_with_fermi_level_at_valence_band_top_eV": {"+4": 0.62, "+3": 0.25, "+2": 0.21, "+1": -0.24, "0": 0.34, "-1": 2.39, "-2": 5.25}, "formation_energy_with_fermi_level_in_mid_gap_eV": 0.34, "growth_for_these_energies": {"favours_the_defect": "most", "chemical_potentials_from_elements_at_0_K_eV": {"Ni": -0.5, "Zn": -1.49}, "in_equilibrium_with": ["the phases into which the crystal would decompose, in its place", "solid ZnS from the Materials Project", "solid NiS"]}, "unpaired_electrons": {"+1": 3, "0": 2, "-1": 1, "-2": 0}, "capture_of_a_carrier": {"charge_before": -1, "captures": "hole", "zero_phonon_line_eV": 2.05, "relaxation_energy_eV": 0.53, "mean_phonon_energy_meV": 25, "huang_rhys_factor": 21.7, "classical_barrier_to_nonradiative_capture_eV": 1.08, "emission_peak_if_radiative_eV": 1.52, "emission_width_at_300_K_eV": 0.41}}, "structure": {"cell": {"a": 13.49, "b": 7.879, "c": 6.301}, "sites": [["Dy", "4a", 0, 0, 0], ["Dy", "4c", 0.2336, 0.25, 0.4939], ["Zn", "4c", 0.4081, 0.25, 0.911], ["S", "4c", 0.069, 0.25, 0.7419], ["S", "4c", 0.4098, 0.25, 0.2731], ["S", "8d", 0.1681, 0.5154, 0.2454]], "relaxed_in": "r²SCAN", "starting_structure": "a calculated one from the Materials Project"}, "ground_state": {"method": "r²SCAN", "program": "our DFT code", "energy_above_hull_meV_per_atom": 19, "magnetic_order_without_4f_moments": "none"}, "notes_on_the_results": {"notes": ["At a charge of 0, with two unpaired electrons and 82% of the atoms' spin on one Ni, it has 4 S at 2.29 Å, where Zn had 4 S at 2.28 to 2.38 Å. At a charge of −1, with one unpaired electron and 90% of the atoms' spin on one Ni, it has 4 S at 2.30 to 2.36 Å, where Zn had 4 S at 2.28 to 2.38 Å. At a charge of +1, with three unpaired electrons and 62% of the atoms' spin on one Ni, it has 4 S at 2.20 to 2.23 Å, where Zn had 4 S at 2.28 to 2.38 Å. At a charge of −2, it has 4 S at 2.25 to 2.44 Å, where Zn had 4 S at 2.28 to 2.38 Å, and lies 0.3 Å off the site.", "These energies put the crystal 19 meV per atom above its competing phases of other formulas, which is within the functional's error, so it is taken as level with them, which narrows the chemical potentials' range or fixes them.", "At a charge of −1 the defect can capture a hole from the valence-band top, which frees 2.05 eV. The atoms then move, by 4.0 amu^½ Å in mass-weighted distance, and give 0.53 eV to phonons, so the emission peaks at 1.52 eV. Of that relaxation, 0.18 eV is the correction for the cell's size, mostly for the ions' polarisation beyond it. The motion and its forces are only those within the cell. By the forces that set off that motion, the phonons' mean energy is 25 meV, and so the Huang–Rhys factor is 22. That makes the band 0.27 eV wide at half its height in the cold, and 0.41 eV at 300 K. The two states' parabolas cross 1.1 eV up, which is the classical barrier to capture without light. Any error in HSE06's gap passes into these energies. Stiff modes rule the phonons' mean energy, so the Huang–Rhys factor is a lower bound. This isn't the light of a transition within Ni's own d or f shells, which wasn't calculated. In our tests in GaN, this method's emission peaks were 0.15 to 0.9 eV too low.", "With the Fermi level less than 0.24 eV above the valence-band top, or less than 0.93 eV below the conduction-band bottom, its energy is below zero, so it would form until it had pushed the Fermi level back.", "At a charge of +2, where it isn't stable, the last carriers may be the band's own, which only so small a cell holds near the defect. The size correction reaches 1.7 eV, so the energy at a charge of +4 is less sure. An electron that might trap itself beside it wasn't sought. Only the nearest neighbours are listed, so longer bonds may be left out. HSE06 often makes so wide a gap too narrow, by a few tenths of an eV or, in the widest, by over 2 eV, so levels may lie further from one edge or both than is given, and one just inside the true gap may be missed. The edges' error also passes into the formation energies of charged states, and of those with a shallow or localised carrier.", "The remaining notes are on the crystal's structure and ground state.", "Learned potentials relaxed some other structures of this formula and put them higher, and DFT didn't calculate them, so one may still be lower."]}, "run_times": {"this_property": ["Our DFT code, r²SCAN single point (28 atoms, 18 k-points): 33 s on 4 vCPUs (Intel Xeon).", "Our DFT code, HSE06 single point (28 atoms, 18 k-points): 2.7 min on 32 vCPUs (Intel Xeon).", "Our DFT code, r²SCAN single point with band energies (28 atoms, 32 k-points, bands at 4 k-points): 10 s on 16 vCPUs (AMD EPYC).", "Our DFT code, r²SCAN DFPT Γ-point phonons, permittivity and Born charges with their ground state (28 atoms, 24 k-points, 192-point k-mesh for the field's response in a reduced basis): 13 min on 16 vCPUs (AMD EPYC).", "pydefect, finite-size charge corrections, 37 runs: 2 to 5 s each on 4 vCPUs (AMD EPYC), summing to 1.9 min.", "Its runs, timed or not, include those on the perfect crystal, and any on an element, but not those behind its hull of competing phases."]}}